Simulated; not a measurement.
{"formula": "LiLuF4", "space_group": "I4_1/a", "property": "the thermal expansion, the Grüneisen parameter, and the volume and bulk modulus when warm", "method": {"name": "quasi-harmonic phonons, starting from the crystal as relaxed in r²SCAN", "program": "The DFT code; the learned potential PET-MAD; the learned potential PET-OMat", "settings": {"functional": "r2SCAN", "axes": false}, "run_in": "r²SCAN", "by_quantity": ["bulk modulus: r²SCAN, Reuss's bound at 300 K", "Grüneisen parameter: r²SCAN, quasi-harmonic to first order, at 300 K", "heat capacity: r²SCAN, quasi-harmonic to first order, at constant pressure, with the electrons' part, if any, at 300 K", "linear thermal expansion: r²SCAN, quasi-harmonic to first order, at 300 K; a mean over directions", "mean linear thermal expansion: r²SCAN, quasi-harmonic to first order; a mean over directions"], "in_general": "Phonons at a few wavevectors are calculated with the crystal pulled and pushed, after relaxing it in the chosen functional. Grüneisen's relation gives the expansion, at the volume of 0 K. Further anharmonicity and magnetic disorder are left out. For 50 simple crystals at 300 K, PBEsol and r²SCAN were typically 5–10% off measurement, and one time in ten a quarter off (Adachi, 2009; Corruccini and Gniewek, 1961; others). The DFT code gives the forces and stresses. Our own scripts take the compliance and the phonons by finite differences, and sum over the modes. Learned potentials, on structures that they relaxed, usually guide the choice of wavevectors and swelling.", "caveats": ["Learned potentials only chose its wavevectors and screened its stability.", "Here the full approximation takes each frequency as a straight line in the strain. In our test on seven cubic crystals, a fifth to a third of its rise over the first-order value came from that simplification.", "This first-order formula was chosen here over the full quasi-harmonic one because it matched measured expansions better, and this crystal may have been among those compared."]}, "structure": {"origin_choice": 2, "cell": {"a": 5.11, "c": 10.509}, "sites": [["Li", "4a", 0, 0.25, 0.125], ["Lu", "4b", 0, 0.25, 0.625], ["F", "16f", 0.1664, 0.033, 0.7943]], "relaxed_in": "r²SCAN", "starting_structure": "a guess, made by putting other elements into another crystal's structure, and relaxing or resizing it with learned potentials"}, "values": {"mean_linear_thermal_expansion_at_300_K_by_r²SCAN_in_10⁻⁶/K": 12.4, "mean_linear_thermal_expansion_from_300_to_1000_K_by_r²SCAN_in_10⁻⁶/K": 14.7, "mean_Grüneisen_parameter_at_300_K_by_r²SCAN": 1.09, "thermal_pressure_coefficient_at_300_K_by_r²SCAN_in_MPa/K": 3.28, "Reuss_bulk_modulus_at_300_K_by_r²SCAN_in_GPa": "86.0 (and 92.2 at 0 K without vibrations)", "heat_capacity_at_constant_pressure_at_300_K_by_r²SCAN_in_J/(K·mol_of_atoms)": 21.2, "volume_at_300_K_with_vibrations_by_r²SCAN_in_Å³_per_atom": "11.64 (and 11.43 without them)", "mean_linear_thermal_expansion_at_300_K_in_the_full_quasi-harmonic_approximation_by_r²SCAN_in_10⁻⁶/K": 13.1, "share_of_the_positive_part_of_the_expansion_at_300_K_that_modes_with_a_negative_Grüneisen_parameter_cancel_by_r²SCAN_in_%": 2}, "notes_on_the_results": {"notes": ["Thermal expansion, quasi-harmonic to first order, in the DFT code with r²SCAN. The phonons are frozen waves at one special wavevector, in a supercell of 24 atoms, with the crystal pulled and pushed by up to 0.8%. The wavevectors were chosen by the learned potentials PET-MAD and PET-OMat, which give 13.8 and 15.0 × 10⁻⁶/K for the mean coefficient, on structures that the potentials relaxed and DFT didn't. In our tests such a set typically missed a denser one's mean coefficient by 1%, and one time in ten by 4%.", "At 300 K the mean linear coefficient is 12.4 × 10⁻⁶/K. The mean coefficient is 3.2 at 100 K, 9.5 at 200 K, 13.8 at 400 K, 14.5 at 500 K, 15.1 at 700 K, 15.5 at 1000 K and 15.7 at 1300 K, and averages 14.7 from 300 to 1000 K. The modes and the stiffness are kept as at 0 K, so a real crystal's coefficient usually rises further when hot.", "At 300 K the coefficient is the mean Grüneisen parameter, 1.09, times the heat capacity, 3.01 J/(K cm³), over three times the bulk modulus, 88.0 GPa by Reuss's bound, all at the volume that zero-point motion gives at 0 K. The first two multiply to the thermal pressure coefficient, by which the pressure rises at fixed volume: 3.28 MPa/K. The full quasi-harmonic approximation, which lets the crystal soften as it swells, gives 13.1 × 10⁻⁶/K, and in insulators tends to overshoot. Here the full approximation takes each frequency as a straight line in the strain. In our test on seven cubic crystals, a fifth to a third of its rise over the first-order value came from that simplification.", "The lowest third of the modes, at 138 cm⁻¹ on average and with 55% of their kinetic energy on F, have a Grüneisen parameter of 0.38, and add 1.7 × 10⁻⁶/K to the mean coefficient. For the middle third (296 cm⁻¹, 82% on F) those are 1.35 and 5.2, and for the highest (427 cm⁻¹, 63% on F) 1.73 and 5.6. In our test, a finer set of wavevectors typically moved such a parameter by under 0.1, but by up to 0.4, and a frequency by up to 6%. Modes with a negative Grüneisen parameter cancel 2% of what the rest adds.", "Zero-point motion changes the static crystal's volume by +1.21%, and warming to 300 K by a further +0.56%, which makes 11.64 Å³ per atom. That takes the bulk modulus from the static crystal's 92.2 GPa to 86.0. The heat capacity at 300 K is 20.9 J/(K·mol of atoms) at constant volume, and 21.2 at constant pressure.", "The calculated modes' frequencies follow, in cm⁻¹ at the volume of 0 K, with each one's Grüneisen parameter under an even pressure in brackets. At q = (1/2, 1/2, 0): 2 × 72 (−0.35), 2 × 96 (0.27), 2 × 126 (0.35), 2 × 156 (0.56), 2 × 165 (0.46), 2 × 214 (1.07), 2 × 225 (0.65), 2 × 270 (1.05), 2 × 296 (1.70), 2 × 307 (1.74), 2 × 322 (1.47), 2 × 355 (1.56), 2 × 369 (1.09), 2 × 386 (2.07), 2 × 404 (1.35), 2 × 426 (1.67), 2 × 476 (2.41), 2 × 504 (1.94). Here q is in the reciprocal axes of the conventional cell.", "In DFT the crystal is stable at the wavevectors that were calculated, near the volume that zero-point motion gives it, and hasn't been tested elsewhere. It is stable throughout the zone in the learned potentials PET-MAD and PET-OMat, on structures that the potentials relaxed and DFT didn't. Left out are defects, melting and other changes of phase, and any anharmonicity beyond the modes' shift with strain."], "on_the_method": {"caveats": ["The wavevectors were chosen by the learned potentials PET-MAD and PET-OMat, which give 13.8 and 15.0 × 10⁻⁶/K for the mean coefficient, on structures that the potentials relaxed and DFT didn't. In our tests such a set typically missed a denser one's mean coefficient by 1%, and one time in ten by 4%.", "For the middle third (296 cm⁻¹, 82% on F) those are 1.35 and 5.2, and for the highest (427 cm⁻¹, 63% on F) 1.73 and 5.6. In our test, a finer set of wavevectors typically moved such a parameter by under 0.1, but by up to 0.4, and a frequency by up to 6%."]}}, "run_times": {"this_calculation": ["The learned potential PET-MAD, relaxation, and quasi-harmonic phonons in supercells (12-atom unit cell): 52 s on 4 vCPUs (Intel Xeon).", "The learned potential PET-OMat, relaxation, and quasi-harmonic phonons in supercells (12-atom unit cell): 41 s on 4 vCPUs (Intel Xeon).", "r²SCAN single point, 14 runs (12 atoms, 144 k-points): 11 to 19 s each on 4 vCPUs, summing to 3.2 min.", "r²SCAN single point, 18 runs (24 atoms, 48 k-points): 7 to 35 s each on 16 vCPUs, summing to 5.0 min.", "Together these used 99 vCPU-minutes."]}}